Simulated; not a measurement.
{"material": "Im-3m Mo(110) on P2₁/m MoTe₂(001)", "family": "joints between two conductors", "design": {"substrate": "MoTe2 P2_1/m", "film": "Mo", "fit": 1}, "method": "One abrupt interface between two stoichiometric slabs in vacuum, at 0 K, with the film strained to the substrate. Indices are on the axes of each space group's standard setting. Each crystal was relaxed beforehand in r²SCAN+rVV10 in VASP. The learned potential PET-MAD ranked its faces and endings, and with D3 chose the arrangement, and but for magnetic metals and some other magnets set the film's thinning and inner displacements and each slab's far face, which DFT holds as they are. r²SCAN+rVV10 in our DFT code (PAW, 480 eV, dipole correction) relaxed up to 6 Å on each side of the interface, and the same atoms of each slab alone, for up to three pairs of endings. The values are those of the pair with the highest work of separation less the cost of its two cuts, which is the potential's less what the bare slabs gain in DFT.", "check_against_measurements": {"summary": "The works were compared with published values for 30 pairs. The 6 pairs of solid elements, whose values rest on estimated surface energies, were 0.27 J/m² off (root mean square), but the 24 of a metal on a carbide, nitride or boride, mostly measured as liquid drops and then raised by 28% (the median by which the solid metals' calculated surface energies exceed their liquids' measured surface tensions), were 1.3 J/m² too high on average, and their differences hardly beat predicting none (1.15 against 1.26 J/m²). The work functions of 41 faces, nearly all of elements, were 0.31 eV off, and 0.11 eV too low on average. Works between other compounds, and the distance, are unchecked. About a fifth of the library was added after this comparison: most of its magnets, ordered alloys and semimetals, every crystal of over 24 atoms, and those with Pr, Nd or a noble gas.", "properties": {"work of separation": {"bar": "missed, with an error in a change of 1.18 J/m², against a bar of 0.45 and 1.44 for predicting no change", "least_change_taken_as_resolved": "1.45 J/m²"}, "contact potential": {"bar": "missed, with an error in a change of 0.41 eV, against a bar of 0.30 and 0.82 for predicting no change", "least_change_taken_as_resolved": "0.45 eV"}}}, "warnings": ["Nothing tests how far the two crystals would react in time, or whether this interface could be grown. Other faces, endings or oxygen contents can give very different values."], "caution": "Some of these results are doubtful; see the notes after them.", "substrate": {"formula": "MoTe2", "space_group": "P2_1/m", "lattice_lengths_A": [6.331, 3.497, 14.167], "face": "(001)", "cells_in_the_ending": 1, "outer_planes_before_relaxing": "Te, Te at 0.6 Å, Mo₂ at 2.1 Å", "on_the_relaxed_bare_face": "each element's outermost atom lies at a depth of 0.0 Å for Te and 1.9 Å for Mo", "bare_work_function_eV": 4.78}, "film": {"formula": "Mo", "space_group": "Im-3m", "lattice_lengths_A": [3.149, 3.149, 3.149], "face": "(110)", "cells_in_the_ending": 1, "outer_planes_before_relaxing": "Mo, Mo at 2.2 Å", "note": "The lattice lengths are the unstrained crystal's, and the bare levels the strained film's.", "bare_work_function_eV": 4.6}, "fit": "12 cells of Mo(110) on 4 of MoTe₂(001), with [3-31] along [010], in 88.6 Å² and 120 atoms; the film is strained by +5.0% and +0.3% in the plane and −1.9% along its normal", "values": {"work_of_separation_J_per_m2": 1.73, "shortest_distance_across_A": 2.65, "contact_potential_eV": -0.18}, "standard_errors": {}, "definitions": {"work_of_separation_J_per_m2": "The energy to part the interface into two relaxed slabs, with the film still strained.", "shortest_distance_across_A": "The shortest distance between an atom of the substrate and one of the film.", "contact_potential_eV": "The film's work function less the substrate's, on the bare faces that join."}, "search": ["the learned potential PET-MAD, with D3's dispersion, relaxed 32 placings of 2 pairs of endings, and has a work of separation of 1.95 J/m² for this one", "MoTe₂ ends, before relaxing and in one cell of its face, in Te, Te at 0.6 Å, Mo₂ at 2.1 Å"], "other_endings": ["in the same DFT with MoTe₂ ending in another arrangement of the same planes, which ranks 0.00 J/m² behind: contact potential −0.18 eV and work of separation 1.73 J/m², with a bare work function of 4.77 eV for MoTe₂ and Mo–Te nearest across (its joined cell's furthest atom, of Te, moved 1.00 Å)", "another pair of endings ties with the first, in this ranking or in the potential's alone, so its values could have come first"], "bonding": "shortest distance across 2.65 Å (Mo–Te, the film's atom first); contacts within 1.17 times their covalent radii and 0.7 Å of both atoms' shortest: Mo–Te 18.1 per nm² at 2.65–3.32 Å", "structure": {"cell_A": [[-6.995, 0.0, 0.0], [-3.497, -12.662, 0.0], [0.0, 0.0, 38.4]], "symbols": "Te Te Mo Mo Te Te Te Te Mo Mo Te Te Te Te Mo Mo Te Te Te Te Mo Mo Te Te Te Te Mo Mo Te Te Te Te Mo Mo Te Te Te Te Mo Mo Te Te Te Te Mo Mo Te Te Mo Mo Mo Mo Mo Mo Mo Mo Mo Mo Mo Mo Mo Mo Mo Mo Mo Mo Mo Mo Mo Mo Mo Mo Mo Mo Mo Mo Mo Mo Mo Mo Mo Mo Mo Mo Mo Mo Mo Mo Mo Mo Mo Mo Mo Mo Mo Mo Mo Mo Mo Mo Mo Mo Mo Mo Mo Mo Mo Mo Mo Mo Mo Mo Mo Mo Mo Mo Mo Mo Mo Mo", "substrate_atoms": 48, "positions_from_the_learned_potential_A": [[-6.12, -1.29, 7.19], [-4.37, -4.43, 7.76], [-4.37, -1.95, 9.14], [-6.12, -6.0, 9.34], [-6.12, -3.53, 10.69], [-4.37, -0.33, 11.29], [-4.37, -2.86, 14.16], [-9.59, -12.37, 14.64], [-6.18, -2.17, 16.08], [-4.59, -4.52, 16.24], [-4.36, -0.72, 17.66], [-6.21, -3.76, 18.24], [-2.62, -1.29, 7.19], [-7.87, -4.43, 7.76], [-0.87, -1.95, 9.14], [-2.62, -6.0, 9.34], [-2.62, -3.53, 10.69], [-0.87, -0.33, 11.29], [-0.86, -2.94, 14.1], [-6.05, -12.31, 14.79], [-2.54, -2.18, 16.03], [-7.73, -4.58, 16.24], [-0.9, -0.67, 17.73], [-2.67, -3.88, 18.01], [-6.12, -7.62, 7.19], [-4.37, -10.76, 7.76], [-4.37, -8.29, 9.14], [-6.12, -12.33, 9.34], [-6.12, -9.86, 10.69], [-4.37, -6.66, 11.29], [-4.35, -9.14, 14.29], [-6.14, -6.11, 14.66], [-6.19, -8.52, 16.17], [-4.13, -10.86, 16.29], [-4.38, -6.95, 17.75], [-6.01, -10.27, 18.12], [-2.62, -7.62, 7.19], [-7.87, -10.76, 7.76], [-7.87, -8.29, 9.14], [-9.62, -12.33, 9.34], [-9.62, -9.86, 10.69], [-7.87, -6.66, 11.29], [-7.87, -9.2, 14.21], [-2.64, -6.04, 14.84], [-2.53, -8.52, 16.23], [-7.96, -10.89, 16.29], [-7.82, -7.06, 17.99], [-9.52, -10.2, 18.38], [-6.51, -0.71, 31.21], [-9.57, -11.79, 29.15], [-6.5, -0.71, 26.96], [-9.57, -11.79, 24.8], [-6.5, -0.72, 22.62], [-9.55, -11.85, 20.57], [-2.14, -1.76, 31.21], [-1.7, -0.19, 29.15], [-2.13, -1.77, 26.96], [-1.7, -0.18, 24.8], [-2.12, -1.73, 22.61], [-1.69, -0.25, 20.45], [-4.76, -2.82, 31.21], [-4.32, -1.24, 29.15], [-4.76, -2.82, 26.96], [-4.31, -1.24, 24.8], [-4.76, -2.83, 22.63], [-4.3, -1.19, 20.44], [-7.38, -3.87, 31.21], [-6.94, -2.3, 29.15], [-7.38, -3.88, 26.96], [-6.95, -2.3, 24.8], [-7.37, -3.86, 22.59], [-6.94, -2.25, 20.48], [-3.01, -4.93, 31.21], [-2.57, -3.35, 29.15], [-3.01, -4.93, 26.96], [-2.57, -3.36, 24.8], [-2.98, -4.94, 22.64], [-2.6, -3.36, 20.58], [-5.63, -5.98, 31.21], [-5.19, -4.41, 29.15], [-5.63, -5.99, 26.96], [-5.2, -4.41, 24.8], [-5.64, -6.02, 22.56], [-5.11, -4.41, 20.59], [-8.26, -7.04, 31.21], [-7.82, -5.46, 29.15], [-8.25, -7.04, 26.96], [-7.8, -5.46, 24.79], [-8.24, -7.01, 22.56], [-7.87, -5.48, 20.46], [-3.89, -8.1, 31.21], [-3.45, -6.52, 29.15], [-3.88, -8.1, 26.96], [-3.45, -6.52, 24.78], [-3.9, -8.1, 22.54], [-3.46, -6.55, 20.42], [-6.51, -9.15, 31.21], [-6.07, -7.57, 29.15], [-6.5, -9.15, 26.96], [-6.07, -7.57, 24.78], [-6.53, -9.15, 22.58], [-6.07, -7.52, 20.32], [-9.13, -10.21, 31.21], [-8.69, -8.63, 29.15], [-9.13, -10.21, 26.96], [-8.7, -8.62, 24.78], [-9.14, -10.21, 22.61], [-8.69, -8.54, 20.46], [-4.76, -11.26, 31.21], [-4.32, -9.68, 29.15], [-4.76, -11.26, 26.96], [-4.33, -9.68, 24.79], [-4.76, -11.25, 22.6], [-4.36, -9.72, 20.5], [-7.38, -12.32, 31.21], [-6.94, -10.74, 29.15], [-7.38, -12.32, 26.96], [-6.94, -10.72, 24.8], [-7.37, -12.34, 22.62], [-6.96, -10.72, 20.57]], "relaxed_positions_A": [[-6.12, -1.29, 7.19], [-4.37, -4.43, 7.76], [-4.37, -1.95, 9.14], [-6.12, -6.0, 9.34], [-6.12, -3.53, 10.69], [-4.37, -0.33, 11.29], [-4.39, -2.93, 14.25], [-9.59, -12.41, 14.77], [-6.13, -2.21, 16.2], [-4.6, -4.54, 16.39], [-4.36, -0.72, 17.78], [-6.23, -3.77, 18.38], [-2.62, -1.29, 7.19], [-7.87, -4.43, 7.76], [-0.87, -1.95, 9.14], [-2.62, -6.0, 9.34], [-2.62, -3.53, 10.69], [-0.87, -0.33, 11.29], [-0.85, -2.96, 14.23], [-6.07, -12.34, 14.87], [-2.58, -2.22, 16.12], [-7.72, -4.57, 16.38], [-0.91, -0.68, 17.82], [-2.66, -3.88, 18.13], [-6.12, -7.62, 7.19], [-4.37, -10.76, 7.76], [-4.37, -8.29, 9.14], [-6.12, -12.33, 9.34], [-6.12, -9.86, 10.69], [-4.37, -6.66, 11.29], [-4.35, -9.15, 14.4], [-6.15, -6.14, 14.82], [-6.19, -8.55, 16.31], [-4.18, -10.88, 16.4], [-4.37, -6.95, 17.9], [-6.02, -10.31, 18.26], [-2.62, -7.62, 7.19], [-7.87, -10.76, 7.76], [-7.87, -8.29, 9.14], [-9.62, -12.33, 9.34], [-9.62, -9.86, 10.69], [-7.87, -6.66, 11.29], [-7.88, -9.21, 14.35], [-2.64, -6.06, 15.0], [-2.55, -8.57, 16.36], [-7.95, -10.92, 16.41], [-7.83, -7.12, 18.17], [-9.55, -10.29, 18.49], [-6.52, -0.76, 31.37], [-9.58, -11.85, 29.31], [-6.52, -0.77, 27.12], [-9.58, -11.84, 24.94], [-6.51, -0.78, 22.79], [-9.51, -11.87, 20.74], [-2.15, -1.82, 31.37], [-1.71, -0.24, 29.31], [-2.15, -1.82, 27.12], [-1.7, -0.24, 24.94], [-2.15, -1.79, 22.78], [-1.7, -0.31, 20.62], [-4.78, -2.87, 31.37], [-4.33, -1.3, 29.31], [-4.77, -2.88, 27.12], [-4.33, -1.29, 24.95], [-4.77, -2.88, 22.79], [-4.31, -1.23, 20.61], [-7.4, -3.93, 31.37], [-6.96, -2.35, 29.31], [-7.39, -3.93, 27.12], [-6.96, -2.36, 24.94], [-7.4, -3.92, 22.76], [-6.97, -2.32, 20.68], [-3.03, -4.99, 31.37], [-2.59, -3.41, 29.31], [-3.02, -4.99, 27.12], [-2.58, -3.41, 24.94], [-3.02, -5.0, 22.81], [-2.62, -3.45, 20.74], [-5.65, -6.04, 31.37], [-5.21, -4.46, 29.31], [-5.65, -6.04, 27.12], [-5.22, -4.46, 24.94], [-5.66, -6.07, 22.74], [-5.17, -4.47, 20.74], [-8.27, -7.1, 31.37], [-7.83, -5.52, 29.31], [-8.27, -7.1, 27.12], [-7.83, -5.52, 24.94], [-8.27, -7.08, 22.74], [-7.9, -5.55, 20.63], [-3.9, -8.15, 31.37], [-3.46, -6.57, 29.31], [-3.9, -8.15, 27.12], [-3.47, -6.58, 24.93], [-3.91, -8.16, 22.74], [-3.52, -6.6, 20.62], [-6.52, -9.21, 31.37], [-6.08, -7.63, 29.31], [-6.52, -9.21, 27.12], [-6.09, -7.63, 24.93], [-6.53, -9.21, 22.76], [-6.08, -7.63, 20.52], [-9.15, -10.26, 31.37], [-8.71, -8.68, 29.31], [-9.14, -10.26, 27.12], [-8.71, -8.68, 24.94], [-9.14, -10.26, 22.79], [-8.71, -8.63, 20.62], [-4.78, -11.32, 31.37], [-4.33, -9.74, 29.31], [-4.77, -11.32, 27.12], [-4.34, -9.74, 24.93], [-4.77, -11.32, 22.77], [-4.34, -9.73, 20.69], [-7.4, -12.37, 31.37], [-6.96, -10.79, 29.31], [-7.39, -12.37, 27.12], [-6.95, -10.78, 24.94], [-7.38, -12.39, 22.8], [-6.95, -10.79, 20.71]], "largest_force_eV_per_A": 0.047}, "notes_on_the_results": {"warnings": ["MoTe₂ has few states at its Fermi level, which its faces, strain or doping can therefore move, and it's calculated without spin–orbit coupling."]}, "run_times": ["structure search with the learned potential PET-MAD and D3 (120 atoms): 122 s on 16 vCPUs (AMD EPYC).", "r²SCAN+rVV10 relaxation of a slab in our DFT code, 5 runs (48 to 120 atoms): 54 to 715 s each on 16 vCPUs (AMD EPYC).", "r²SCAN+rVV10 single point of a slab in our DFT code, 2 runs (120 atoms): 172 to 210 s each on 60 vCPUs (AMD EPYC).", "r²SCAN+rVV10 single point of a slab in our DFT code, 3 runs (48 to 72 atoms): 62 to 107 s each on 16 vCPUs (AMD EPYC)."]}